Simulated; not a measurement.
{"formula": "TbLuCu2O2Se2", "space_group": "P4mm", "property": "refractive index and optical absorption", "method": {"name": "r²SCAN by independent particles, moved to HSE06's gap, without excitons, local fields, phonons or spin–orbit coupling", "program": "our DFT code", "known_error": "We have no test with 4f electrons held in the core, and in our tests on 54 other crystals with direct gaps over 1.2 eV, it missed the refractive index measured below the gap by 3% on average."}, "notes": ["The 4f electrons of Tb are held in the core, so every transition from or to them is missing, and the real crystal can absorb light below these onsets.", "r²SCAN puts lutetium's filled 4f level too high, so it may form the valence top here or mix into it, where a real crystal's doesn't.", "The onsets share the error of HSE06's gap. In our tests on 80 compounds of Cu or Ag, HSE06 missed the measured gap by 0.35 eV on average, and was usually too narrow.", "The remaining notes are on the crystal's structure and ground state.", "Tb is calculated as trivalent, with its 4f electrons held in the core, so their moment and levels are left out. Its PAW file is pslibrary's, regenerated with an added f projector that was set by agreement with VASP.", "Tb's filled 4f level can really lie above the anions' bands, and narrow the gap greatly.", "r²SCAN puts Cu's and Ag's filled d levels too high, so such a compound's gap is typically 0.6 to 1.1 eV too narrow, and can close."], "values": {"refractive_index_at_long_wavelengths": 2.61, "electronic_permittivity": 6.81, "refractive_index_at_589_nm": 2.81, "refractive_index_at_589_nm_by_polarisation": {"across c": 2.86, "along c": 2.7}, "birefringence_at_long_wavelengths": 0.082, "birefringence_at_589_nm": 0.153, "abbe_number": null, "onset_of_direct_absorption_at_1_per_μm_eV": 2.33, "onset_above_band_gap_eV": 0.05, "onset_of_direct_absorption_at_10_per_μm_eV": 3.5, "direct_absorption_at_589_nm_per_μm": 0, "efficiency_of_an_ideal_solar_cell_0.5_μm_thick_by_direct_absorption_percent": 14.9}, "structure": {"cell": {"a": 3.841, "c": 8.733}, "sites": [["Tb", "1a", 0, 0, 0], ["Lu", "1b", 0.5, 0.5, 0.2545], ["Cu", "2c", 0.5, 0, 0.6282], ["O", "2c", 0.5, 0, 0.1333], ["Se", "1a", 0, 0, 0.4456], ["Se", "1b", 0.5, 0.5, 0.8128]], "relaxed_in": "r²SCAN", "starting_structure": "a calculated one from the Open Quantum Materials Database"}, "ground_state": {"method": "r²SCAN", "program": "our DFT code", "energy_above_hull_meV_per_atom": 24, "magnetic_order_without_4f_moments": "none"}, "notes_on_the_results": {"notes": ["Every transition is moved up by 0.67 eV, which makes the least direct gap 2.28 eV, as in HSE06. That is also its band gap.", "The transition across r²SCAN's least direct gap, at Γ, is allowed: its Kane energy 2|p|²/m is 2.71 eV, as a mean over polarisations (4.1 across c and 0.00 along c). That is summed over the 2 transitions within about 0.03 eV of the lowest.", "Some polarisation reaches 1 per μm at 2.30 eV, and at 3.07 eV all of them do, a spread of 0.76 eV. By axis, it is first reached at 2.30 eV across c and 3.07 eV along c.", "Up to 9 eV, the mean ε₂, smoothed by 0.1 eV, has peaks of 8.8 at 4.9 eV, 7.5 at 5.7 eV and 12 at 7.0 eV.", "The mean index rises by 0.1720 from 656 to 486 nm, for an Abbe number of 10.5, which doesn't count, since the crystal absorbs at or near those wavelengths.", "Sunlight (AM1.5G) offers 9.3 mA/cm² above the band gap of 2.28 eV, of which a film 500 nm thick on a mirror, with no reflection at its front, absorbs 8.2. With only the radiative loss of a perfect absorber with that gap, a film's efficiency would be 14.9%."]}, "run_times": {"this_property": ["Our DFT code, HSE06 single point with band energies (8 atoms, 72 k-points, bands at 2 k-points): 59 s on 16 vCPUs (Intel Xeon).", "Our DFT code, r²SCAN single point with independent-particle optics (8 atoms, 128 k-points, 96 bands, k·p interpolation between the k-points): 1.9 min on 4 vCPUs (Intel Xeon).", "Our DFT code, r²SCAN single point with independent-particle optics (8 atoms, 128 k-points, 1 k-point for the optics, 23 empty bands): 45 s on 4 vCPUs (Intel Xeon).", "Together these used 26 vCPU-minutes."]}}